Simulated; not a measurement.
{"formula": "Ag3ScSb3Se8", "space_group": "R-3m", "property": "electric field gradients and quadrupole couplings", "method": {"name": "r²SCAN", "program": "dft", "known_error": "In our tests on 74 crystals, 83 quadrupole couplings of various elements lay typically 10% from the measured ones, and within 25% four times in five, though small ones can be far off."}, "notes": ["The gradients are for atoms at rest. Vzz is the tensor's principal value of largest size. A coupling is the size of eQVzz/h, for the isotope's tabulated quadrupole moment Q (Stone, IAEA, INDC(NDS)-0833, 2021). A site's number counts its element's sites in the structure's order.", "Spin–orbit coupling is left out, which can move the gradients at and beside Sb. In our tests it moved some heavy elements' by next to nothing, and Bi's in Bi₂Se₃ by over half."], "caution": "Some of these results are doubtful; see the notes after them.", "structure": {"cell": {"a": 8.053, "c": 19.537}, "sites": [["Ag", "9d", 0.5, 0, 0.5], ["Sc", "3a", 0, 0, 0], ["Sb", "9e", 0.5, 0, 0], ["Se", "6c", 0, 0, 0.2475], ["Se", "18h", 0.1609, 0.8391, 0.0811]], "relaxed_in": "r²SCAN", "starting_structure": "a calculated one from the Alexandria database"}, "values": {"sites": {"Ag": {"Vzz_1e21_V_per_m2": null}, "Sc": {"Vzz_1e21_V_per_m2": 0.22, "asymmetry": 0.0, "isotope": "45Sc", "quadrupole_coupling_size_MHz": 1.19, "highest_NQR_line_MHz": 0.255}, "Sb": {"Vzz_1e21_V_per_m2": 2.79, "asymmetry": 0.24, "Vzz_axis": "towards a neighbouring Se", "isotope": "121Sb", "quadrupole_coupling_size_MHz": 36.7, "highest_NQR_line_MHz": 10.9}, "Se1": {"Vzz_1e21_V_per_m2": null}, "Se2": {"Vzz_1e21_V_per_m2": -25.6, "asymmetry": 0.0}}}, "ground_state": {"method": "r²SCAN", "program": "dft", "energy_above_hull_meV_per_atom": 20, "magnetic_order": "none"}, "notes_on_the_results": {"notes": ["In 10²¹ V/m², Vzz comes out as −0.24 (asymmetry 0.98) at Ag and +0.63 (asymmetry 0.00) at Se1. That isn't given as a value, since it changes much with the k-points.", "At Sb, a coarser mesh of k-points changes the gradient by 10%.", "By Löwdin's projections, Sb's p orbital along the axis of Vzz holds 0.81 electrons, and the two across it 0.82 each on average. These counts move charge from anions to cations, so they compare only between sites with like neighbours, and to about 0.03 electron. In our tests an imbalance of under 0.2 electron followed the gradient poorly.", "At Sc and Se2, a coarser mesh of k-points may change the gradient by up to a quarter, or by 0.04 × 10²¹ V/m² where it is small.", "Where the asymmetry is near 1, Vzz's sign and axis say little."]}, "run_times": {"this_property": ["r²SCAN single point with electric field gradients (15 atoms, 8×8×8 k-mesh): 15 s on 16 vCPUs (AMD EPYC).", "r²SCAN single point with electric field gradients (15 atoms, 6×6×6 k-mesh): 41 s on 4 vCPUs (Intel Xeon).", "r²SCAN single point (15 atoms, 6×6×6 k-mesh): 2.0 min on 4 vCPUs (Intel Xeon).", "Together these used 15 vCPU-minutes."]}}